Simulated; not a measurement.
{"formula": "HfTi4Rh", "space_group": "C2/m", "property": "magnetic moments under pressure", "method": {"name": "r²SCAN, from cells of slightly less and more volume with the shape and atoms relaxed, at 0 K", "program": "dft", "known_error": "In our tests of r²SCAN on three strongly magnetic metals, the net moment's fall with pressure was within 12% of the measured one in two of them, but three times too small in YFe₂, and in 29 crystals whose d ln m/d ln V was 1 or more, another meta-GGA found no magnetic order in half, and typically differed by a factor of two in the rest."}, "notes": ["The values leave out spin–orbit coupling."], "caution": "The crystal's structure or ground state is in some doubt; see the notes after the results.", "structure": {"cell": {"a": 9.713, "b": 4.567, "c": 5.503, "beta": 122.64}, "sites": [["Hf", "2a", 0, 0, 0], ["Ti", "4i", 0.3002, 0, 0.6581], ["Ti", "4i", 0.3436, 0, 0.1827], ["Rh", "2c", 0, 0, 0.5]], "relaxed_in": "r²SCAN", "starting_structure": "a calculated one from the Alexandria database"}, "values": {"log_moment_slope_with_log_volume": 3.36, "hydrostatic_bulk_modulus_GPa": 133}, "ground_state": {"method": "r²SCAN", "program": "dft", "energy_above_hull_meV_per_atom": 35, "magnetic_order": "antiferromagnetic", "kind_of_order_is_decided_in_this_method": false}, "notes_on_the_results": {"notes": ["With 2% less and more volume (steps of 0.02 in ln V), and the shape and atoms relaxed, in the same magnetic order, the pressure changes by +2.76 and −2.55 GPa, which is a bulk modulus of 133 GPa. Each 1% of volume changes a by 0.32%, b by 0.33% and c by 0.32%, and the angles too.", "The integral of the spin density's size, which is 0.26 μB per atom, changes by −6.39% when squeezed and by +7.04% when stretched, so d ln m/d ln V is 3.36.", "The remaining notes are on the crystal's structure and ground state.", "The magnetic order is undecided, since the lowest states are too close to rank with confidence. DFT often gives a metal weak moments that the real one lacks, so this one's may not be real."]}, "run_times": {"this_property": ["r²SCAN relaxation in a fixed cell, 7 runs (6 atoms, 864 k-points, spin-polarised): from 53 s (1 step) to 3.0 min (5 steps) on 16 vCPUs (Intel Xeon), summing to 14 min."]}}